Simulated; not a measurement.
{"formula": "Mn3Pt", "space_group": "Pmmn", "property": "orbital make-up of the electronic states", "method": {"name": "r²SCAN, with Löwdin's projections of the states", "program": "our DFT code", "known_error": "In our tests on 61 crystals, our DFT code and VASP agreed within 0.05 eV on a centre and 1 point on a share nine times in ten, but another choice of orbitals often changes a share by 10 to 60% of itself, and typically moves a centre by 0.1 eV, or by 0.3 for an early metal's d and 0.7 for a metal's p."}, "notes": ["Our DFT code projects the states on free atoms' orbitals, made orthogonal by Löwdin's method, and our own script averages over energy, so counts and shares are approximate.", "A shell's centre is the mean energy of the middle 80% of its filled states, over all its element's atoms, and its marks are the means around their 10% and 90% points. Its count includes its share of the bonds, so a formally empty shell has one too.", "Energies are from the Fermi level, and states are counted down to −12 eV. A shell may have gaps between its marks, so its centre is a mean and needn't be a level. Weight in a distant band can pull a mark far out, and the centre too.", "Densities of states are of both spins, and are converged to about 5%, except beside narrow peaks and in dips. Those at the Fermi level are averaged over about 0.1 eV, so beside a steep edge they take in its tail.", "The rest of the states lies in shells that aren't named, such as most elements' outer s, or in no orbital, as between the atoms. Most metals' empty p shells aren't projected on, so their neighbours' counts and shares take in part of that weight.", "These states are calculated without spin–orbit coupling, which would split Pt 5d.", "The remaining notes are on the crystal's structure and ground state.", "r²SCAN can give a metal moments that are too large, or that the real one lacks, and can choose the wrong order.", "r²SCAN's large moments on Mn made several metals' volumes over 5% too large in our tests."], "caution": "The crystal's structure or ground state is in some doubt; see the notes after the results.", "values": {"filled_shells": {"Mn 3d": {"electrons_per_atom": 5.5, "centre_eV": -3.36, "lower_mark_eV": -5.1, "upper_mark_eV": -1.5}, "Pt 5d": {"electrons_per_atom": 9.1, "centre_eV": -3.89, "lower_mark_eV": -5.4, "upper_mark_eV": -1.9}}, "states_at_the_fermi_level_per_eV_per_atom": 0.31, "mean_states_per_eV_per_atom_in_ranges_from_the_fermi_level": {"−1.5 to 0 eV": 0.52, "−0.3 to 0 eV": 0.34, "0 to 0.3 eV": 0.33, "0 to 1.5 eV": 0.87}, "shares_at_the_fermi_level_percent": {"Mn 3d": 60, "Pt 5d": 7, "the rest": 33}, "states_at_the_fermi_level_per_eV_per_atom_of_its_element": {"Mn 3d": 0.24, "Pt 5d": 0.083}}, "structure": {"origin_choice": 2, "cell": {"a": 3.805, "b": 7.62, "c": 4.027}, "sites": [["Mn", "2a", 0.25, 0.25, 0.2276], ["Mn", "4e", 0.25, 0.5012, 0.7369], ["Pt", "2b", 0.25, 0.75, 0.2546]], "relaxed_in": "r²SCAN", "starting_structure": "a calculated one from the Alexandria database"}, "ground_state": {"method": "r²SCAN", "program": "our DFT code", "energy_above_hull_meV_per_atom": 0, "magnetic_order": "antiferromagnetic"}, "notes_on_the_results": {"notes": ["Within 1.5 eV of the Fermi level the density of states, per eV and atom and averaged over about 0.1 eV, is highest (1.70) at +1.15 eV. Within 1.5 eV of the Fermi level it is lowest (0.31) at the Fermi level.", "The remaining notes are on the crystal's structure and ground state.", "The crystal's relaxation moved far from the starting structure."]}, "run_times": {"this_property": ["Our DFT code, r²SCAN single point with density of states (16 atoms, 225 k-points, 1,224-point k-mesh for the density of states, spin-polarised): 58 s on 16 vCPUs (AMD EPYC)."]}}